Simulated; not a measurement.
{"formula": "La2Pd2Si", "space_group": "Immm", "property": "plasma frequency and Fermi velocity", "method": {"name": "r²SCAN", "program": "The DFT code and BoltzTraP2 26.3.1", "known_error": "In our tests on 28 metals, its plasma frequencies missed the measured ones by 13% in the median and were mostly too high, most of all in the magnets Fe and FeSn, at 1.7 and 2.6 times the measured."}, "notes": ["BoltzTraP2 interpolated the bands from 766 irreducible k-points. The sums over the Fermi surface are at 300 K, without spin–orbit coupling. The plasma frequency is Drude's, unscreened. All electrons are taken to have one mean free path λ, which isn't calculated. Correlations that make electrons heavier are left out."], "values": {"plasma_frequency_eV": 2.66, "rms_fermi_velocity_1e5_m_per_s": 4.52, "resistivity_times_mean_free_path_1e-16_ohm_m2": 32.8, "lowest_plasma_frequency_eV": 2.32, "highest_plasma_frequency_eV": 2.98, "resistivity_times_mean_free_path_along_best_axis_1e-16_ohm_m2": 28.8, "resistivity_times_mean_free_path_along_worst_axis_1e-16_ohm_m2": 40.8}, "structure": {"cell": {"a": 4.529, "b": 5.674, "c": 8.678}, "sites": [["La", "4i", 0, 0, 0.3006], ["Pd", "4g", 0, 0.2543, 0], ["Si", "2b", 0, 0.5, 0.5]], "relaxed_in": "r²SCAN", "starting_structure": "a calculated one from the Alexandria database"}, "ground_state": {"method": "r²SCAN", "program": "dft", "energy_above_hull_meV_per_atom": 62, "magnetic_order": "none"}, "notes_on_the_results": {"notes": ["The plasma frequency is 2.98 eV along a, 2.65 along c and 2.32 along b, with a root mean square of 2.66. On their own k-mesh, these sums have 0.30 states per eV and atom at the Fermi level.", "The resistivity times λ is 28.8 × 10⁻¹⁶ Ω m² along a, 31.0 along c and 40.8 along b, with a harmonic mean of 32.8."]}, "run_times": {"this_property": ["r²SCAN single point with band energies, 2 runs (5 atoms, 576 k-points): 13 s (bands at 115 k-points) and 18 s (bands at 298 k-points) on 4 vCPUs (AMD EPYC).", "r²SCAN single point with band energies, 3 runs (5 atoms, 576 k-points): from 8 s to 13 s (both of those: bands at 320 k-points) on 16 vCPUs (AMD EPYC), summing to 33 s.", "BoltzTraP2, band interpolation and Boltzmann transport, 3 runs (5 atoms, 5 bands): from 4 s (298 irreducible k-points) to 5 s (766 irreducible k-points) on 4 vCPUs (AMD EPYC), summing to 14 s.", "Together these used 12 vCPU-minutes."]}}